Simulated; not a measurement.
{"formula": "AgZr2F11", "space_group": "Ibam", "property": "band gap under pressure", "method": {"name": "r²SCAN, from cells of slightly less and more volume with the shape and atoms relaxed, at 0 K", "program": "dft", "known_error": "In our tests of r²SCAN on nine mostly stiff crystals without moments, the gap's dE/d ln V was on average 1.0 eV from the measured one and its dE/dP 7 meV per GPa, though a soft crystal's error per GPa can be many times that."}, "notes": ["The remaining notes are on the crystal's structure and ground state.", "In our tests on oxides and fluorides of Cu or Ag that is beyond divalent, the gap in r²SCAN was typically 45 to 65% narrower than HSE06's, which may itself be too wide."], "caution": "Some of these results are doubtful; see the notes after them.", "values": {"gap_slope_with_pressure_meV_per_GPa": 40.5, "gap_slope_with_log_volume_eV": -1.72, "least_direct_gap_slope_with_log_volume_eV": -1.69, "hydrostatic_bulk_modulus_GPa": 42.6}, "structure": {"cell": {"a": 7.825, "b": 10.237, "c": 10.369}, "sites": [["Ag", "4a", 0, 0, 0.25], ["Zr", "8j", 0.0785, 0.3065, 0], ["F", "4d", 0.5, 0, 0], ["F", "8j", 0.1864, 0.7004, 0], ["F", "16k", 0.0142, 0.1331, 0.1204], ["F", "16k", 0.1748, 0.3681, 0.1593]], "relaxed_in": "r²SCAN", "starting_structure": "a calculated one from the Alexandria database"}, "ground_state": {"method": "r²SCAN", "program": "dft", "energy_above_hull_meV_per_atom": 100, "band_gap_eV": 1.37, "magnetic_order": "none"}, "notes_on_the_results": {"notes": ["With 2% less and more volume (steps of 0.02 in ln V), and the shape and atoms relaxed, the pressure changes by +0.89 and −0.81 GPa, which is a bulk modulus of 42.6 GPa. Each 1% of volume changes a by 0.33%, b by 0.09% and c by 0.58%.", "The r²SCAN gap changes by +35 meV when squeezed and by −34 meV when stretched, so dE/d ln V is −1.72 eV and dE/dP is 40.5 meV per GPa.", "The least direct gap changes by +35 meV when squeezed and by −33 meV when stretched, so its dE/d ln V is −1.69 eV and its dE/dP is 39.7 meV per GPa.", "A small strain leads to a lower energy, so the structure may be unstable, and these results are for it with its symmetry kept."]}, "run_times": {"this_property": ["r²SCAN relaxation in a fixed cell, 6 runs (28 atoms, 96 k-points): from 17 s (3 steps) to 50 s (6 steps) on 16 vCPUs (Intel Xeon), summing to 3.5 min.", "r²SCAN single point with band energies, 3 runs (28 atoms, 3×3×3 k-mesh, bands at 42 k-points): 10 to 13 s each on 16 vCPUs (Intel Xeon), summing to 34 s.", "Together these used 65 vCPU-minutes."]}}